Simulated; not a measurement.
{"formula": "Y2TiMoO8", "space_group": "I-4", "property": "electric field gradients and quadrupole couplings", "method": {"name": "r²SCAN", "program": "dft", "known_error": "In our tests on 74 crystals, 83 quadrupole couplings of various elements lay typically 10% from the measured ones, and within 25% four times in five, though small ones can be far off."}, "notes": ["The gradients are for atoms at rest. Vzz is the tensor's principal value of largest size. A coupling is the size of eQVzz/h, for the isotope's tabulated quadrupole moment Q (Stone, IAEA, INDC(NDS)-0833, 2021). A site's number counts its element's sites in the structure's order.", "The remaining notes are on the crystal's structure and ground state.", "The gap in r²SCAN is typically 20 to 30% too narrow, by our tests."], "caution": "Some of these results are doubtful; see the notes after them.", "values": {"sites": {"Y1": {"Vzz_1e21_V_per_m2": 0.8, "asymmetry": 0.0}, "Y2": {"Vzz_1e21_V_per_m2": -6.21, "asymmetry": 0.0}, "Ti": {"Vzz_1e21_V_per_m2": 3.84, "asymmetry": 0.0, "Vzz_axis": "along c", "isotope": "49Ti", "quadrupole_coupling_size_MHz": 23.0, "highest_NQR_line_MHz": 4.92}, "Mo": {"Vzz_1e21_V_per_m2": 10.3, "asymmetry": 0.0, "isotope": "95Mo", "quadrupole_coupling_size_MHz": 5.46, "highest_NQR_line_MHz": 1.64}, "O1": {"Vzz_1e21_V_per_m2": 3.43, "asymmetry": 0.21, "isotope": "17O", "quadrupole_coupling_size_MHz": 2.12, "highest_NQR_line_MHz": 0.631}, "O2": {"Vzz_1e21_V_per_m2": 1.26, "asymmetry": 0.84, "isotope": "17O", "quadrupole_coupling_size_MHz": 0.783, "highest_NQR_line_MHz": 0.212}}}, "structure": {"cell": {"a": 5.138, "c": 11.02}, "sites": [["Y", "2a", 0, 0, 0], ["Y", "2c", 0, 0.5, 0.25], ["Ti", "2b", 0, 0, 0.5], ["Mo", "2d", 0, 0.5, 0.75], ["O", "8g", 0.1613, 0.2517, 0.834], ["O", "8g", 0.1695, 0.7467, 0.4114]], "relaxed_in": "r²SCAN", "starting_structure": "a guess, made by putting other elements into another crystal's structure, and relaxing or resizing it with learned potentials"}, "ground_state": {"method": "r²SCAN", "program": "dft", "energy_above_hull_meV_per_atom": 0, "magnetic_order": "none"}, "notes_on_the_results": {"notes": ["Where the asymmetry is near 1, Vzz's sign and axis say little."]}, "run_times": {"this_property": ["r²SCAN single point with electric field gradients (12 atoms, 256 k-points): 17 s on 4 vCPUs (AMD EPYC)."]}}